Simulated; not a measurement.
{"formula": "Sr2MgRhO6", "space_group": "I4/m", "property": "magnetic ordering temperature, exchange couplings and magnons", "method": {"name": "r²SCAN linear response, with a classical Monte Carlo", "program": "The DFT code and UppASD 6.0.2", "known_error": "On insulators it came within a fifth of the measured ordering temperature for 10 of 16 in our first test, but within a quarter for only 3 of 11 in a second, where it gave 0.5 to 5 times the measured one."}, "notes": ["These values belong to the calculated collinear order, which may well not be the real one, and another order would have others.", "The spins are turned slightly, with all the electrons free to relax, and the energy is mapped on E = −Σ J e·e over pairs of unit vectors, so a positive J favours parallel spins.", "The response is on a k-mesh of 54 points, with 412 empty bands and a smearing of 0.05 eV.", "The model leaves out anisotropy, which can hold a collinear order against a small gain.", "The Curie–Weiss temperature is much rougher than an ordering temperature, and can have the wrong sign where couplings compete.", "A coupling's neighbours are the number of such pairs that an atom of its first site has, on average.", "With the same couplings, quantum spins S would have mean-field and Curie–Weiss temperatures (S + 1)/S times as large as these classical ones.", "An element's sites are numbered as they come in the structure.", "The remaining notes are on the crystal's structure and ground state.", "r²SCAN can choose the wrong magnetic order, or give one to a crystal that really has none."], "caution": "Some of these results are doubtful; see the notes after them.", "structure": {"cell": {"a": 5.534, "c": 7.922}, "sites": [["Sr", "4d", 0, 0.5, 0.25], ["Mg", "2a", 0, 0, 0], ["Rh", "2b", 0, 0, 0.5], ["O", "4e", 0, 0, 0.2576], ["O", "8h", 0.2241, 0.2914, 0]], "relaxed_in": "r²SCAN", "starting_structure": "a calculated one from the Alexandria database"}, "values": {"neel_temperature_K": null, "mean_field_temperature_K": null, "curie_weiss_temperature_K": -307, "model_keeps_the_order": false, "magnon_bandwidth_meV": null, "mean_spins_with_what_they_induce_μB": {"Rh": 2.81}, "chief_couplings": [{"pair": "Rh–Rh", "distance_Å": 5.53, "neighbours": 4, "spins": "parallel", "J_meV": -12.1}, {"pair": "Rh–Rh", "distance_Å": 5.57, "neighbours": 8, "spins": "opposed", "J_meV": -5.4}, {"pair": "Rh–Rh", "distance_Å": 7.83, "neighbours": 4, "spins": "parallel", "J_meV": 2.8}, {"pair": "Rh–Rh", "distance_Å": 7.92, "neighbours": 2, "spins": "parallel", "J_meV": 1.1}]}, "ground_state": {"method": "r²SCAN", "program": "dft", "energy_above_hull_meV_per_atom": 0, "magnetic_order": "antiferromagnetic"}, "notes_on_the_results": {"notes": ["In this calculation it is an insulator, with a gap of 0.31 eV. That is judged on a k-mesh, between whose points so narrow a gap may close. The moments on O2 (0.19 μB) and O1 (0.14 μB) count as induced, and not as spins.", "All of one atom's couplings add up to: Rh +8.57 meV. In such a sum each counts as positive where it favours this order. The model fades them out between 7 and 14 Å, and each sum is of the faded ones, though the chief couplings are given whole. In the model, parallel spins lie 44 meV per spin above this order, with the structure held.", "Cooled in UppASD, the model ends in a spiral or canted state, 26 meV per spin below this order. That gain is 86.1% of the cooled state's energy. In that state the Rh–Rh pairs at 5.53 Å that are parallel in this order have a mean cosine of −1.00, and the Rh–Rh pairs at 5.57 Å that are opposed in this order have a mean cosine of 0.00.", "In a classical Monte Carlo (UppASD) the cooled state orders at 146 K, against 238 K in mean field. Since that state isn't the collinear order that was calculated, neither of its temperatures is given as a value. Couplings from small turns may not hold so far from the calculated order, so they suggest only that turning some spins would lower it.", "The remaining notes are on the crystal's structure and ground state.", "The crystal's relaxation began in space group P2_1/c with 20 atoms in the primitive cell, and ended within 0.03 Å of the higher symmetry of space group I4/m.", "Without a U, the gap in r²SCAN of a compound with moments on an open d shell can be several times too narrow.", "The ground state leaves out spin–orbit coupling, which is strong on Rh, and can change or remove the moments, and with them the order and any gap."]}, "run_times": {"this_property": ["r²SCAN single point (40 atoms, 36 k-points, spin-polarised, light settings): 15 s on 16 vCPUs (AMD EPYC).", "r²SCAN single point with exchange couplings (40 atoms, 54 k-points, spin-polarised): 18 min on 16 vCPUs (AMD EPYC).", "UppASD, classical Heisenberg Monte Carlo temperature scan with the model's ground state (4 spins and 172 couplings per cell, supercells of some thousands of spins): 43 s on 16 vCPUs (AMD EPYC).", "Together these used 5.1 vCPU-hours."]}}